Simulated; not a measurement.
{"formula": "KSbO3", "space_group": "Pn-3", "property": "spin–orbit splittings at the band edges", "method": {"name": "r²SCAN with spin–orbit coupling", "program": "dft", "known_error": "In our tests on 11 semiconductors with no atom heavier than tellurium, r²SCAN's split-off energies were typically 5% under the measured ones (in Carrier and Wei, arXiv:cond-mat/0403409), while its gaps are usually too narrow, and its spin splittings have had only one test against measurement (Sakano et al., arXiv:1205.3005)."}, "notes": ["The bands, and so the gap, were made self-consistent with spin–orbit coupling, with no atom moved.", "The crystal has an inversion, which with time reversal keeps every level twofold, so no band's spins are split.", "The remaining notes are on the crystal's structure and ground state.", "The gap in r²SCAN is typically 20 to 30% too narrow, by our tests."], "values": {"r²SCAN_gap_without_the_coupling_eV": 2.81, "r²SCAN_gap_with_the_coupling_eV": 2.82, "valence_top_at": "Γ", "conduction_bottom_at": "Γ", "valence_spin_splitting_meV": 0, "valence_spin_splitting_coefficient_α_eV_Å": 0, "conduction_spin_splitting_meV": 0, "conduction_spin_splitting_coefficient_α_eV_Å": 0}, "structure": {"origin_choice": 2, "cell": {"a": 9.619}, "sites": [["K", "4b", 0, 0, 0], ["K", "8e", 0.4036, 0.4036, 0.4036], ["Sb", "12g", 0.0924, 0.75, 0.25], ["O", "12f", 0.6121, 0.25, 0.25], ["O", "24h", 0.0405, 0.0944, 0.7468]], "relaxed_in": "r²SCAN", "starting_structure": "a measured one from the Crystallography Open Database"}, "ground_state": {"method": "r²SCAN", "program": "dft", "energy_above_hull_meV_per_atom": 0, "magnetic_order": "none"}, "notes_on_the_results": {"notes": ["Without the coupling, neither edge is a threefold level that lies clear of the other bands, so no split-off energy is given."]}, "run_times": {"this_property": ["r²SCAN+SOC single point with band energies (60 atoms, 3×3×3 k-mesh, with a search for the band edges over many further k-points): 83 s on 16 vCPUs (Intel Xeon)."]}}